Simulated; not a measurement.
{"title": "Ge₂H₆(g) → GeH₃* + GeH₃*, at the two atoms of one dimer (bare Si and bare Si) on otherwise Br-covered Si(001)-2×1", "sort": "dissociative adsorption", "process": "epitaxy on Si from the vapour, or its doping, pretreatment or contamination", "equation": "Ge₂H₆(g) → GeH₃* + GeH₃*", "surface": "Br-covered Si(001)-2×1: rows of dimers, eight to a cell. Each dangling bond bears Br, except at the reacting site. The site is the two atoms of one dimer (Si and Si), which are bare. What it costs to uncover a site isn't counted. In the equation, * marks a group on the surface.", "molecules": ["digermane"], "series": [{"series": "dissociative adsorption, as the cover of the other sites changes (reaction: Ge₂H₆(g) → GeH₃* + GeH₃*; crystal: Si; face: (001)-2×1; at the two atoms of one dimer (bare Si and bare Si))", "what_changes": "the cover of the other sites", "here": "Br"}, {"series": "dissociative adsorption, as the reaction changes (crystal: Si; face: (001)-2×1; cover of the other sites: Br; at the two atoms of one dimer (bare Si and bare Si))", "what_changes": "the reaction", "here": "Ge₂H₆(g) → GeH₃* + GeH₃*"}], "method": {"slab": "The slab has 7 atomic layers, and was built at the bulk's r²SCAN+rVV10 lattice constants. Its lowest two layers are held, as is the underside's ending of H. The top's reconstruction and cover were chosen, and weren't tested against others. For this record DFT relaxed all but the 64 held atoms of the slab's 158 (Si₁₁₂H₃₂Br₁₄), in a periodic cell of 15.37 by 15.37 Å at 90° (2.36 nm²) that is 27.5 Å high.", "dft": "Plane-wave PAW DFT in our DFT code, with a cutoff of 510 eV (around which the plane waves fade out), the single k-point (0.25, 0.25), Gaussian smearing of 0.02 eV and a dipole correction. Each gas is one molecule in a box, at the same cutoff. Structures were converged on r²SCAN+rVV10's own forces, to 0.03 eV/Å unless a doubt says otherwise, by our optimiser, in which a learned potential only chooses the next point. Each energy is then a single point with a search for lower electronic states, magnetic ones included. The values in HSE06-D3(BJ), rev-vdW-DF2 and RPBE are such single points on r²SCAN+rVV10's structures, and not those methods' own minima or saddles. RPBE has no dispersion term, so can put a state that dispersion binds, as it does a large adsorbed molecule, far too high.", "search": "Paths were searched with the potential PET-MAD (PET-MAD-S 1.6, learned from r²SCAN without spin), with D3(BJ) added. From 2 choices of reacting atoms it relaxed 112 poses with the bonds half made, tried to climb from 20 of them to saddles, and drove the bonds from 10 other starts, and found 6 paths, repeats included. 3 of the lowest paths were then tried in DFT. The record gives one that runs downhill from the gas if there is one, and otherwise the lowest, preferring those without side reactions. Each saddle has a negative curvature in DFT, and was followed down on both sides. A lower path, or another reaction altogether, may exist. Any barrier between the gas and the path's start wasn't searched for in DFT.", "clusters": "A value “on a cluster” is the slab's in HSE06-D3(BJ), plus the named method's less HSE06-D3(BJ)'s on H18Ge2Si9, which is cut from each structure around the reacting atoms, with H on its 12 cut bonds. A gas is its own cluster. Those runs are our DFT code's, all-electron and scalar-relativistic, with the functionals in x2c-TZVPPall with added diffuse functions, and with no counterpoise correction. Whatever the cluster leaves out, such as most of a molecule's binding by dispersion, stays the hybrid's. As a test of the cut, the change from r²SCAN+rVV10 to HSE06-D3(BJ) in the barrier differs by 0.05 eV between cluster and slab, or 7% of that value.", "zero_point_terms": "They are harmonic, from the vibrations of 14 atoms at and around the reacting bonds, with all the others held. Each is for r²SCAN+rVV10's own states, and needn't suit a method whose value is between others.", "warnings": "The optimiser's points go through the program's interface for dynamics, which can warn of a trajectory's energy whenever the search jumps to an unrelated structure. A real change of electronic state at a given structure shows against its single point, and is then listed as a doubt."}, "known_errors": ["This sort of step missed our check against measurements. Against 3 measured activation energies of hydrides' and HCl's sticking on Si(001) and Ge(001), with zero-point terms added and the lowest of our mechanisms for each, r²SCAN+rVV10 was off by 0.33 eV on average (98% of their mean size), and too low in each. On the same structures the error was 0.26 eV (77%) in HSE06-D3(BJ), 0.21 eV (62%) in rev-vdW-DF2, 0.19 eV (57%) in RPBE. An apparent activation energy of sticking is only a rough measure of the saddle's energy from the gas.", "In 94 random steps of this kind, a second search with two to four times the tries found a path more than 0.1 eV lower, or one with no barrier, in 6, where barriers averaged 1.0 eV. Six slower ones hadn't ended, and neither search can find a mechanism that wasn't among its routes.", "On our structures, mostly of non-metals, VASP's single points repeated 133 of r²SCAN+rVV10's barriers to 0.008 eV on average (1% of their mean size), and 159 reaction energies to 0.012 eV (1%). A finer k-mesh moved such values by under 0.01 eV on average (under 1%), and by 0.17 eV at most.", "Energies are electronic ones, extrapolated to no smearing, with no zero-point, thermal or entropy terms and no spin–orbit coupling. They hold for this slab and coverage, and the slab's size wasn't varied for this case."], "doubts": ["Some of these results are doubtful; see the notes after them."], "reacting_bonds": {"site_and_mechanism": "GeH₃ goes to a surface Si atom and GeH₃ to the other", "bonds_to_form": ["Ge159–Si12", "Ge160–Si11"], "bonds_to_break": ["Ge159–Ge160"]}, "outcome": "One saddle was found on the path.", "values": [{"quantity": "barrier", "definition": "The energy of the saddle less that of the path's start.", "eV": {"r²SCAN+rVV10": 0.65, "HSE06-D3(BJ)": 0.55, "rev-vdW-DF2": 0.64, "RPBE": 1.08, "ωB97M-V on a cluster": 0.58}, "agreement": "The slab's 3 methods with dispersion span 0.10 eV, or 15% of r²SCAN+rVV10's value.", "zero_point_term_to_add_eV": {"r²SCAN+rVV10": 0.02}}, {"quantity": "saddle's energy from the gas", "definition": "The energy of the saddle less that of the reactants apart. It's negative where the saddle lies below the gas's level.", "eV": {"r²SCAN+rVV10": -0.09, "HSE06-D3(BJ)": -0.4, "rev-vdW-DF2": -0.08, "RPBE": 1.18, "ωB97M-V on a cluster": -0.26}, "agreement": "The slab's 3 methods with dispersion agree on the sign, and span 0.32 eV. RPBE, without dispersion, has the opposite sign to r²SCAN+rVV10.", "zero_point_term_to_add_eV": {"r²SCAN+rVV10": 0.03}}, {"quantity": "reverse barrier", "definition": "The energy of the saddle less that of the path's end.", "eV": {"r²SCAN+rVV10": 2.42, "HSE06-D3(BJ)": 2.36, "rev-vdW-DF2": 2.17, "RPBE": 2.34, "ωB97M-V on a cluster": 2.41}, "agreement": "The slab's 3 methods with dispersion span 0.25 eV, or 10% of r²SCAN+rVV10's value.", "zero_point_term_to_add_eV": {"r²SCAN+rVV10": -0.04}}, {"quantity": "largest rise", "definition": "Each method's own largest rise from one state to a later one, between the reactants and the products, among the states that it calculated. In r²SCAN+rVV10 it's from the path's start to the saddle.", "eV": {"r²SCAN+rVV10": 0.65, "HSE06-D3(BJ)": 0.55, "rev-vdW-DF2": 0.64, "RPBE": 1.18, "ωB97M-V on a cluster": 0.58}, "agreement": "The slab's 3 methods with dispersion span 0.10 eV, or 15% of r²SCAN+rVV10's value.", "zero_point_term_to_add_eV": {"r²SCAN+rVV10": 0.02}}, {"quantity": "adsorption energy", "definition": "The energy of the path's start less that of the reactants apart. It's negative where the gas binds, before it reacts. Only places near the reacting sites were searched.", "eV": {"r²SCAN+rVV10": -0.74, "HSE06-D3(BJ)": -0.95, "rev-vdW-DF2": -0.72, "RPBE": 0.1, "ωB97M-V on a cluster": -0.84}, "agreement": "The slab's 3 methods with dispersion agree on the sign, and span 0.23 eV, or 31% of r²SCAN+rVV10's value. RPBE, without dispersion, has the opposite sign to r²SCAN+rVV10.", "zero_point_term_to_add_eV": {"r²SCAN+rVV10": 0.01}}, {"quantity": "reaction energy", "definition": "The energy of the path's end less that of the reactants apart. It's negative where the step releases energy. The product is the minimum in which this path ends, and may not be the lowest.", "eV": {"r²SCAN+rVV10": -2.51, "HSE06-D3(BJ)": -2.76, "rev-vdW-DF2": -2.25, "RPBE": -1.16, "ωB97M-V on a cluster": -2.67}, "agreement": "The slab's 3 methods with dispersion agree on the sign, and span 0.51 eV, or 20% of r²SCAN+rVV10's value. RPBE, without dispersion, has the same sign as r²SCAN+rVV10.", "zero_point_term_to_add_eV": {"r²SCAN+rVV10": 0.07}}], "rate_constants": {"about": "log₁₀ of rates in s⁻¹ over one saddle at one site, by harmonic transition-state theory. Each takes its method's energies, and r²SCAN+rVV10's quantum vibrations of the atoms that the zero-point terms cover, with those under 50 cm⁻¹ raised to that. The spread is that of the methods with dispersion. It isn't the whole error, since tunnelling, other paths, anharmonic motion and the other atoms' entropy are left out. None is given where a barrier is too low for the theory, or from a molecule that the method binds by under 3kT. They haven't been checked against measurements, and aren't rates of growth or etching.", "tables": [{"of": "From the gas over the saddle. It's for a free site and an ideal gas at 1 Torr, and holds while adsorbed molecules mostly desorb again. None is given where they would mostly fill the site.", "rates": [{"celsius": 400, "log10_per_second": {"r²SCAN+rVV10": 1.2, "HSE06-D3(BJ)": 3.5, "rev-vdW-DF2": 1.1, "RPBE": -8.3, "ωB97M-V on a cluster": 2.4}, "spread_in_decades": 2.4}, {"celsius": 600, "log10_per_second": {"r²SCAN+rVV10": 1.2, "HSE06-D3(BJ)": 3.0, "rev-vdW-DF2": 1.2, "RPBE": -6.1, "ωB97M-V on a cluster": 2.2}, "spread_in_decades": 1.8}, {"celsius": 800, "log10_per_second": {"r²SCAN+rVV10": 1.3, "HSE06-D3(BJ)": 2.7, "rev-vdW-DF2": 1.3, "RPBE": -4.6, "ωB97M-V on a cluster": 2.1}, "spread_in_decades": 1.4}, {"celsius": 1000, "log10_per_second": {"r²SCAN+rVV10": 1.4, "HSE06-D3(BJ)": 2.6, "rev-vdW-DF2": 1.4, "RPBE": -3.6, "ωB97M-V on a cluster": 2.1}, "spread_in_decades": 1.2}]}, {"of": "From the path's start over the saddle. The molecule can desorb instead, so this doesn't rank gases by how readily they react.", "rates": [{"celsius": 400, "log10_per_second": {"r²SCAN+rVV10": 7.3, "HSE06-D3(BJ)": 8.0, "rev-vdW-DF2": 7.3, "RPBE": null, "ωB97M-V on a cluster": 7.7}, "spread_in_decades": 0.7}, {"celsius": 600, "log10_per_second": {"r²SCAN+rVV10": 8.4, "HSE06-D3(BJ)": 9.0, "rev-vdW-DF2": 8.4, "RPBE": null, "ωB97M-V on a cluster": 8.8}, "spread_in_decades": 0.6}, {"celsius": 800, "log10_per_second": {"r²SCAN+rVV10": 9.1, "HSE06-D3(BJ)": 9.6, "rev-vdW-DF2": 9.2, "RPBE": null, "ωB97M-V on a cluster": 9.4}, "spread_in_decades": 0.5}, {"celsius": 1000, "log10_per_second": {"r²SCAN+rVV10": 9.6, "HSE06-D3(BJ)": 10.0, "rev-vdW-DF2": 9.6, "RPBE": null, "ωB97M-V on a cluster": 9.9}, "spread_in_decades": 0.4}]}, {"of": "Backwards from the path's end over the saddle.", "rates": [{"celsius": 400, "log10_per_second": {"r²SCAN+rVV10": -4.8, "HSE06-D3(BJ)": -4.3, "rev-vdW-DF2": -2.9, "RPBE": -4.1, "ωB97M-V on a cluster": -4.6}, "spread_in_decades": 1.9}, {"celsius": 600, "log10_per_second": {"r²SCAN+rVV10": -0.6, "HSE06-D3(BJ)": -0.3, "rev-vdW-DF2": 0.8, "RPBE": -0.1, "ωB97M-V on a cluster": -0.5}, "spread_in_decades": 1.4}, {"celsius": 800, "log10_per_second": {"r²SCAN+rVV10": 2.0, "HSE06-D3(BJ)": 2.3, "rev-vdW-DF2": 3.1, "RPBE": 2.4, "ωB97M-V on a cluster": 2.0}, "spread_in_decades": 1.1}, {"celsius": 1000, "log10_per_second": {"r²SCAN+rVV10": 3.7, "HSE06-D3(BJ)": 4.0, "rev-vdW-DF2": 4.7, "RPBE": 4.1, "ωB97M-V on a cluster": 3.8}, "spread_in_decades": 1.0}]}]}, "notes": ["HSE06-D3(BJ)'s values, and those on a cluster that build on them, are less sure, since the program warned of the surface before the step (dispersion reference change)."], "states": {"about": "All of these are r²SCAN+rVV10's, unless a key names another method. An atom's number is its place in the cell, and a bonded neighbour is any atom within about 1.3 times the sum of the covalent radii, which at a saddle can be a mere contact. Energies count from the surface before the step, with any arriving gas far away. An imaginary wavenumber is from DFT's curvature along a direction that the optimiser's model gave, so its size is a lower limit. Stiff vibrations are the harmonic ones above 1300 cm⁻¹, of the atoms around the reacting bonds alone. Bader's charges are left out where their basins were doubtful, and on a slab with covalent bonds between like atoms, where their signs can mislead. Löwdin's are on another scale, and are too positive by the electrons that their orbitals miss, as their mean shows. A slab's gap and edges are those of the whole thin slab at its k-points, surface states and underside included, so they aren't the material's own. Those points omit Γ, so they can overstate even the slab's gap, and serve only to compare states. Where a molecule has no bound empty level, its LUMO is a state of its box. The dipole is the whole cell's, and is positive where its positive end is on top.", "in_order": [{"state": "the surface before the step", "is": "a minimum", "bonded_neighbours_Å": {"Si11": "Si12 2.30, Si27 2.38, Si23 2.38", "Si12": "Si11 2.30, Si28 2.33, Si24 2.33"}, "loewdin_charges_e": {"Si11": -0.08, "Si12": 0.25, "mean of all atoms": 0.04}, "gap_eV": {"r²SCAN+rVV10": 1.17, "HSE06-D3(BJ)": 1.57}, "band_edges_from_the_vacuum_eV": {"r²SCAN+rVV10": {"highest_filled": -5.88, "lowest_empty": -4.71}, "HSE06-D3(BJ)": {"highest_filled": -6.12, "lowest_empty": -4.55}}, "dipole_e_Å": -0.86}, {"state": "the arriving gas", "is": "a molecule of Ge₂H₆", "lengths_Å": {"Ge159–Ge160": 2.4}, "stiff_vibrations_per_cm": [2136, 2141, 2145, 2146, 2155, 2156], "bonded_neighbours_Å": {"Ge159": "H166 1.52, H165 1.52, H164 1.52, Ge160 2.40", "Ge160": "H162 1.52, H163 1.52, H161 1.52, Ge159 2.40"}, "loewdin_charges_e": {"Ge159": 0.28, "Ge160": 0.28, "mean of all atoms": 0.04}, "homo_lumo_gap_eV": {"r²SCAN+rVV10": 6.99, "HSE06-D3(BJ)": 7.16}}, {"state": "the path's start", "is": "a minimum", "energy_eV": -0.74, "lengths_Å": {"Ge159–Si12": 3.88, "Ge160–Si11": 3.31, "Ge159–Ge160": 2.4}, "stiff_vibrations_per_cm": [1755, 2125, 2161, 2181, 2187, 2200], "bonded_neighbours_Å": {"Si11": "H162 1.72, Si27 2.35, Si23 2.35, Si12 2.39", "Si12": "Si11 2.39, Si28 2.39, Si24 2.39", "Ge159": "H166 1.51, H164 1.52, H165 1.53, Ge160 2.40", "Ge160": "H163 1.52, H161 1.52, H162 1.65, Ge159 2.40"}, "loewdin_charges_e": {"Si11": 0.25, "Si12": -0.17, "Ge159": 0.3, "Ge160": 0.41, "mean of all atoms": 0.04}, "gap_eV": {"r²SCAN+rVV10": 1.35, "HSE06-D3(BJ)": 1.79}, "dipole_e_Å": -0.4, "other_bonds_since_the_reactants": "Si11–H162 formed"}, {"state": "the saddle", "is": "a saddle", "energy_eV": -0.09, "lengths_Å": {"Ge159–Si12": 3.33, "Ge160–Si11": 2.92, "Ge159–Ge160": 2.57}, "angles_deg": {"Ge160–Ge159–Si12": 109, "Ge159–Ge160–Si11": 64}, "imaginary_wavenumber_per_cm": 40, "stiff_vibrations_per_cm": [2037, 2119, 2166, 2172, 2199, 2206], "bonded_neighbours_Å": {"Si11": "Si27 2.37, Si23 2.37, Si12 2.41, Ge159 2.90, Ge160 2.92", "Si12": "Si28 2.38, Si24 2.38, Si11 2.41", "Ge159": "H166 1.51, H164 1.51, H165 1.54, Ge160 2.57, Si11 2.90", "Ge160": "H163 1.52, H161 1.52, H162 1.52, Ge159 2.57, Si11 2.92"}, "loewdin_charges_e": {"Si11": 0.19, "Si12": -0.15, "Ge159": 0.33, "Ge160": 0.3, "mean of all atoms": 0.04}, "gap_eV": {"r²SCAN+rVV10": 1.25, "HSE06-D3(BJ)": 1.67}, "dipole_e_Å": -0.54}, {"state": "the path's end", "is": "a minimum", "energy_eV": -2.51, "lengths_Å": {"Ge159–Si12": 2.4, "Ge160–Si11": 2.4, "Ge159–Ge160": 3.92}, "stiff_vibrations_per_cm": [2127, 2145, 2166, 2167, 2178, 2189], "bonded_neighbours_Å": {"Si11": "Si23 2.36, Si27 2.36, Si12 2.42, Ge160 2.40", "Si12": "Si28 2.37, Si24 2.37, Si11 2.42, Ge159 2.40", "Ge159": "H164 1.52, H166 1.52, H165 1.53, Si12 2.40", "Ge160": "H161 1.52, H162 1.52, H163 1.52, Si11 2.40"}, "loewdin_charges_e": {"Si11": 0.04, "Si12": 0.05, "Ge159": 0.26, "Ge160": 0.25, "mean of all atoms": 0.04}, "gap_eV": {"r²SCAN+rVV10": 1.85, "HSE06-D3(BJ)": 2.32}, "dipole_e_Å": -0.72}]}, "structures": {"about": "Positions in Å of the reacting groups and the atoms that hold them, with the vacuum along +z. The slab is periodic in its plane, so two bonded atoms may be printed a cell apart. The minima and saddles are r²SCAN+rVV10's.", "the path's start": "Si11 8.67 7.69 14.79; Si12 11.00 7.69 15.31; Si23 7.80 5.76 13.76; Si24 11.41 5.88 13.80; Si27 7.80 9.62 13.76; Si28 11.41 9.50 13.80; Ge159 9.71 7.67 18.97; Ge160 7.55 7.68 17.90; H161 6.71 8.94 18.06; H162 7.80 7.69 16.28; H163 6.70 6.43 18.04; H164 10.45 8.94 18.61; H165 9.36 7.65 20.45; H166 10.46 6.41 18.58", "the saddle": "Si11 8.73 7.69 14.85; Si12 11.10 7.69 15.25; Si23 7.82 5.77 13.79; Si24 11.42 5.86 13.77; Si27 7.83 9.60 13.78; Si28 11.42 9.52 13.76; Ge159 8.90 7.64 17.75; Ge160 6.53 7.68 16.76; H161 6.17 8.93 17.55; H162 5.96 7.78 15.35; H163 6.15 6.36 17.38; H164 9.68 8.94 17.69; H165 8.07 7.59 19.05; H166 9.70 6.36 17.61", "the path's end": "Si11 8.38 7.67 15.05; Si12 10.80 7.70 15.08; Si23 7.80 5.78 13.78; Si24 11.43 5.81 13.80; Si27 7.79 9.58 13.79; Si28 11.42 9.58 13.78; Ge159 11.33 7.95 17.41; Ge160 7.45 7.41 17.24; H161 6.96 8.73 17.82; H162 6.29 6.43 17.11; H163 8.51 6.80 18.14; H164 12.67 8.62 17.62; H165 10.23 8.86 17.95; H166 11.26 6.62 18.12"}, "notes_on_the_results": {"doubts": ["Another proposed path, which might be lower, came to nothing in DFT. It reacted in another way first."]}, "run_times": ["relaxations with the learned potential PET-MAD and D3(BJ) (158 atoms): 796 s on 8 vCPUs (AMD EPYC).", "search for the step's paths with the learned potential PET-MAD and D3(BJ) (166 atoms): 5,059 s on 16 vCPUs (AMD EPYC).", "r²SCAN+rVV10 relaxation in our DFT code, with the learned potential PET-MAD choosing the steps, 4 runs (158 to 166 atoms): 99 to 284 s each on 16 vCPUs (AMD EPYC, Intel Xeon).", "r²SCAN+rVV10 single point in our DFT code, with a search for lower electronic states, 7 runs (158 to 166 atoms): 159 to 256 s each on 16 vCPUs (AMD EPYC).", "r²SCAN+rVV10 relaxation of a molecule in our DFT code, with the learned potential PET-MAD choosing the steps (8 atoms): 21 s on 8 vCPUs (AMD EPYC).", "r²SCAN+rVV10 single point of a molecule in our DFT code, with a search for lower electronic states (8 atoms): 20 s on 8 vCPUs (AMD EPYC).", "r²SCAN+rVV10 search for saddles and their ends in our DFT code, with the learned potential PET-MAD choosing the steps (166 atoms): 5,249 s on 16 vCPUs (AMD EPYC).", "rev-vdW-DF2 single point of a molecule in our DFT code, with a search for lower electronic states (8 atoms): 14 s on 8 vCPUs (AMD EPYC).", "RPBE single point of a molecule in our DFT code, with a search for lower electronic states (8 atoms): 6 s on 8 vCPUs (AMD EPYC).", "HSE06-D3(BJ) single point of a molecule in our DFT code, with a search for lower electronic states (8 atoms): 18 s on 8 vCPUs (AMD EPYC).", "rev-vdW-DF2 single point in our DFT code, with a search for lower electronic states (158 atoms): 86 s on 16 vCPUs (AMD EPYC).", "RPBE single point in our DFT code, with a search for lower electronic states (158 atoms): 69 s on 16 vCPUs (AMD EPYC).", "HSE06-D3(BJ) single point in our DFT code, with a search for lower electronic states (158 atoms): 24 s on one H200.", "rev-vdW-DF2 single points on 3 structures in our DFT code, with a search for lower electronic states (166 atoms): 598 s on 16 vCPUs (Intel Xeon).", "RPBE single points on 3 structures in our DFT code, with a search for lower electronic states (166 atoms): 270 s on 16 vCPUs (AMD EPYC).", "HSE06-D3(BJ) single points on 3 structures in our DFT code, with a search for lower electronic states (166 atoms): 75 s on one H200.", "r²SCAN+rVV10 force constants by finite differences in our DFT code, 4 runs (158 to 166 atoms): 563 to 1,879 s each on 16 vCPUs (AMD EPYC).", "r²SCAN+rVV10 force constants by finite differences in our DFT code (8 atoms): 106 s on 8 vCPUs (AMD EPYC).", "single points of a molecule or a capped cluster in HSE06-D3(BJ), ωB97M-V, r²SCAN+rVV10, in a triple-zeta basis, in our DFT code, 5 runs (8 to 29 atoms): 7 to 167 s each on 8 vCPUs (AMD EPYC, Intel Xeon)."]}